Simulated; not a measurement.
{"series": "Bi on Al's site in AlN, at each charge, as a scatterer of heat", "what_changes": "the charge", "about": "These values are gathered from the members' own records, and the series may have further members that aren't given here. A pair of members is compared in the methods that have both. The methods disagree on it if two put it in opposite orders, each by more than any stated margin, and it's otherwise too close to tell if one is within that margin. Signs are counted likewise. A percentage is null where the mean size is within the margin. Agreement between methods doesn't show that they're right.", "quantities": [{"quantity": "the thermal resistivity that 1e20 defects per cm³ add at 300 K, in m K/kW", "methods_and_checks": ["Each value is from VASP's force constants in that method, our T-matrix for one defect, and phono3py's Boltzmann equation, with our own sum over the three lowest branches. HSE06 and PBEsol take part of their force constants from r²SCAN, so the three aren't independent. Scattering by free carriers is left out, and for dopants that give them the measured added resistivity is typically four times r²SCAN's. For other impurities r²SCAN's is typically off by a factor of 1.6, either way. Both missed our pass mark of 1.5. Defects nearly always lower the conductivity, so the tally of signs says little here."], "members": [{"member": "a charge of +2", "r²SCAN": 6.77, "HSE06": 6.82, "PBEsol": 7.21}, {"member": "a charge of 0", "r²SCAN": 7.56, "HSE06": 7.61, "PBEsol": 7.94}], "agreement": {"all methods": {"on_each_member's_sign": {"agree": 2, "disagree": 0}, "on_each_pair's_order": {"agree": 1, "disagree": 0}}, "HSE06 against r²SCAN": {"on_each_member's_sign": {"agree": 2, "disagree": 0}, "on_each_pair's_order": {"agree": 1, "disagree": 0}, "mean_difference": 0.05, "mean_absolute_difference_as_percent_of_the_mean_size": 0.7, "mean_absolute_difference_in_changes_between_members_as_percent_of_their_mean_size": 0.0}, "PBEsol against r²SCAN": {"on_each_member's_sign": {"agree": 2, "disagree": 0}, "on_each_pair's_order": {"agree": 1, "disagree": 0}, "mean_difference": 0.41, "mean_absolute_difference_as_percent_of_the_mean_size": 5.7, "mean_absolute_difference_in_changes_between_members_as_percent_of_their_mean_size": 7.6}}}, {"quantity": "the fall in the conductivity, as a mean over directions, at 300 K with 1e20 defects per cm³, in per cent", "methods_and_checks": ["Each value is from VASP's force constants in that method, our T-matrix for one defect, and phono3py's Boltzmann equation, with our own sum over the three lowest branches. HSE06 and PBEsol take part of their force constants from r²SCAN, so the three aren't independent. Scattering by free carriers is left out, and for dopants that give them the measured added resistivity is typically four times r²SCAN's. For other impurities r²SCAN's is typically off by a factor of 1.6, either way. Both missed our pass mark of 1.5. Defects nearly always lower the conductivity, so the tally of signs says little here."], "members": [{"member": "a charge of +2", "r²SCAN": 69.7, "HSE06": 69.5, "PBEsol": 69.0}, {"member": "a charge of 0", "r²SCAN": 71.9, "HSE06": 71.8, "PBEsol": 71.0}], "agreement": {"margin": 1.0, "all methods": {"on_each_member's_sign": {"agree": 2, "disagree": 0}, "on_each_pair's_order": {"agree": 1, "disagree": 0}}, "HSE06 against r²SCAN": {"on_each_member's_sign": {"agree": 2, "disagree": 0}, "on_each_pair's_order": {"agree": 1, "disagree": 0}, "mean_difference": -0.15, "mean_absolute_difference_as_percent_of_the_mean_size": 0.2, "mean_absolute_difference_in_changes_between_members_as_percent_of_their_mean_size": 4.5}, "PBEsol against r²SCAN": {"on_each_member's_sign": {"agree": 2, "disagree": 0}, "on_each_pair's_order": {"agree": 1, "disagree": 0}, "mean_difference": -0.8, "mean_absolute_difference_as_percent_of_the_mean_size": 1.1, "mean_absolute_difference_in_changes_between_members_as_percent_of_their_mean_size": 9.1}}}, {"quantity": "the guest's mean stiffness against being moved alone, as a change in per cent from that of the atom that it replaces", "methods_and_checks": ["Each value is from VASP's force constants in that method, our T-matrix for one defect, and phono3py's Boltzmann equation, with our own sum over the three lowest branches. HSE06 and PBEsol take part of their force constants from r²SCAN, so the three aren't independent. Scattering by free carriers is left out, and for dopants that give them the measured added resistivity is typically four times r²SCAN's. For other impurities r²SCAN's is typically off by a factor of 1.6, either way. Both missed our pass mark of 1.5."], "members": [{"member": "a charge of +2", "r²SCAN": 35.0, "HSE06": 42.0, "PBEsol": 34.0}, {"member": "a charge of 0", "r²SCAN": -10.0, "HSE06": -9.0, "PBEsol": -10.0}], "agreement": {"margin": 2.0, "all methods": {"on_each_member's_sign": {"agree": 2, "disagree": 0}, "on_each_pair's_order": {"agree": 1, "disagree": 0}}, "HSE06 against r²SCAN": {"on_each_member's_sign": {"agree": 2, "disagree": 0}, "on_each_pair's_order": {"agree": 1, "disagree": 0}, "mean_difference": 4.0, "mean_absolute_difference_as_percent_of_the_mean_size": 17.8, "mean_absolute_difference_in_changes_between_members_as_percent_of_their_mean_size": 13.3}, "PBEsol against r²SCAN": {"on_each_member's_sign": {"agree": 2, "disagree": 0}, "on_each_pair's_order": {"agree": 1, "disagree": 0}, "mean_difference": -0.5, "mean_absolute_difference_as_percent_of_the_mean_size": 2.2, "mean_absolute_difference_in_changes_between_members_as_percent_of_their_mean_size": 2.2}}}]}